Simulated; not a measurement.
{"formula": "Mn2ZrGe4O12", "space_group": "P4/nbm", "property": "infrared spectrum", "method": {"name": "r²SCAN+U (U = 1.7 eV on Mn), from the harmonic vibrations at Γ and the Born charges, with those charges from Berry phases, and with the electronic permittivity in HSE06", "program": "dft", "known_error": "In our tests of r²SCAN on 200 measured infrared and Raman lines of 41 crystals, half of the frequencies were within 1.6% and nine in ten within 7%, soft ones worst, but no intensity was compared with a measurement; none of those tests was on a magnet."}, "notes": ["In our tests HSE06's electronic permittivity was 5% below the measured one in MnO, and 7 to 25% below PBEsol+U's in four oxides.", "By symmetry, the optical modes are 6A1g + 5B1g + 7B2g + 13Eg, seen in Raman spectra alone; 9A2u + 15Eu, seen in infrared spectra alone; and 6A1u + 7A2g + 8B1u + 7B2u, seen in neither.", "Only a few kinds of bond are examined in naming a mode's motion, so it may also stretch others.", "The lines are at their harmonic, transverse frequencies. Stability away from Γ wasn't calculated. Intensities are areas, averaged over directions and for a mole of the formula as it's written. A relative one has the largest as 100, and is null where symmetry forbids the line. Brackets give the direction of the field that is absorbed. Only the main shares of the kinetic energy are given.", "The remaining notes are on the crystal's structure and ground state.", "In our tests on oxides of divalent Mn or Ni, the gap in r²SCAN with a U was mostly too narrow, by up to 1.8 eV.", "r²SCAN+U can choose the wrong magnetic order, or give one to a crystal that really has none."], "structure": {"origin_choice": 2, "cell": {"a": 9.684, "c": 4.866}, "sites": [["Mn", "4e", 0, 0, 0], ["Zr", "2a", 0.25, 0.25, 0], ["Ge", "8l", 0.5165, 0.25, 0.5], ["O", "8m", 0.1264, 0.8736, 0.3361], ["O", "16n", 0.073, 0.1683, 0.2374]], "relaxed_in": "r²SCAN+U (U = 1.7 eV on Mn)", "starting_structure": "a calculated one from the Open Quantum Materials Database"}, "values": {"infrared_active_lines": 24, "strongest_line_cm-1": 743, "its_intensity_km_per_mol": 3348, "total_intensity_km_per_mol": 13662, "highest_polar_longitudinal_frequency_cm-1": 865, "lines": [{"frequency_cm-1": 86, "symmetry": "A2u (∥ c)", "relative_intensity": 2, "raman_active": false, "kinetic_energy": "Mn 90%"}, {"frequency_cm-1": 95, "symmetry": "Eu (⊥ c)", "relative_intensity": 0, "raman_active": false, "kinetic_energy": "Mn 78%"}, {"frequency_cm-1": 97, "symmetry": "A2g", "relative_intensity": null, "raman_active": false, "kinetic_energy": "O 48%, Zr 35%, Ge 17%", "motion": "bends Ge₄O₁₂ groups"}, {"frequency_cm-1": 105, "symmetry": "B1u", "relative_intensity": null, "raman_active": false, "kinetic_energy": "Mn 94%"}, {"frequency_cm-1": 106, "symmetry": "Eg", "relative_intensity": null, "raman_active": true, "kinetic_energy": "Ge 65%, O 22%", "motion": "shifts Ge₄O₁₂ groups"}, {"frequency_cm-1": 107, "symmetry": "B2u", "relative_intensity": null, "raman_active": false, "kinetic_energy": "Ge 74%, O 18%", "motion": "turns Ge₄O₁₂ groups"}, {"frequency_cm-1": 129, "symmetry": "Eu (⊥ c)", "relative_intensity": 3, "raman_active": false, "kinetic_energy": "Mn 41%, O 29%, Ge 22%"}, {"frequency_cm-1": 140, "symmetry": "A1u", "relative_intensity": null, "raman_active": false, "kinetic_energy": "Ge 70%, O 21%", "motion": "bends Ge₄O₁₂ groups"}, {"frequency_cm-1": 141, "symmetry": "B1g", "relative_intensity": null, "raman_active": true, "kinetic_energy": "Ge 79%, O 21%", "motion": "bends Ge₄O₁₂ groups"}, {"frequency_cm-1": 147, "symmetry": "B2g", "relative_intensity": null, "raman_active": true, "kinetic_energy": "Ge 63%, O 37%", "motion": "shifts Ge₄O₁₂ groups"}, {"frequency_cm-1": 148, "symmetry": "A2g", "relative_intensity": null, "raman_active": false, "kinetic_energy": "Ge 84%", "motion": "turns Ge₄O₁₂ groups"}, {"frequency_cm-1": 150, "symmetry": "A2u (∥ c)", "relative_intensity": 8, "raman_active": false, "kinetic_energy": "O 49%, Mn 34%"}, {"frequency_cm-1": 158, "symmetry": "Eg", "relative_intensity": null, "raman_active": true, "kinetic_energy": "O 54%, Ge 29%, Zr 16%", "motion": "turns Ge₄O₁₂ groups"}, {"frequency_cm-1": 158, "symmetry": "B2u", "relative_intensity": null, "raman_active": false, "kinetic_energy": "O 40%, Mn 38%, Ge 22%", "motion": "bends Ge₄O₁₂ groups"}, {"frequency_cm-1": 176, "symmetry": "A2g", "relative_intensity": null, "raman_active": false, "kinetic_energy": "O 57%, Ge 24%, Zr 19%", "motion": "bends Ge₄O₁₂ groups"}, {"frequency_cm-1": 179, "symmetry": "Eu (⊥ c)", "relative_intensity": 0, "raman_active": false, "kinetic_energy": "Ge 37%, Mn 32%, Zr 18%"}, {"frequency_cm-1": 179, "symmetry": "A2u (∥ c)", "relative_intensity": 0, "raman_active": false, "kinetic_energy": "O 59%, Ge 29%", "motion": "bends Ge₄O₁₂ groups"}, {"frequency_cm-1": 188, "symmetry": "A2u (∥ c)", "relative_intensity": 8, "raman_active": false, "kinetic_energy": "O 40%, Zr 37%, Mn 18%"}, {"frequency_cm-1": 191, "symmetry": "B1u", "relative_intensity": null, "raman_active": false, "kinetic_energy": "Mn 54%, Ge 23%, O 23%"}, {"frequency_cm-1": 195, "symmetry": "B2g", "relative_intensity": null, "raman_active": true, "kinetic_energy": "O 97%", "motion": "bends Ge₄O₁₂ groups"}, {"frequency_cm-1": 208, "symmetry": "Eg", "relative_intensity": null, "raman_active": true, "kinetic_energy": "O 56%, Ge 27%, Zr 16%", "motion": "bends Ge₄O₁₂ groups"}, {"frequency_cm-1": 209, "symmetry": "Eu (⊥ c)", "relative_intensity": 0, "raman_active": false, "kinetic_energy": "Mn 41%, O 30%, Ge 28%"}, {"frequency_cm-1": 211, "symmetry": "B1u", "relative_intensity": null, "raman_active": false, "kinetic_energy": "Mn 43%, Ge 29%, O 28%", "motion": "bends Ge₄O₁₂ groups"}, {"frequency_cm-1": 221, "symmetry": "Eu (⊥ c)", "relative_intensity": 22, "raman_active": false, "kinetic_energy": "O 59%, Mn 33%", "motion": "bends Ge₄O₁₂ groups"}, {"frequency_cm-1": 226, "symmetry": "A1g", "relative_intensity": null, "raman_active": true, "kinetic_energy": "Ge 52%, O 48%", "motion": "bends Ge₄O₁₂ groups"}, {"frequency_cm-1": 237, "symmetry": "A1u", "relative_intensity": null, "raman_active": false, "kinetic_energy": "Mn 80%"}, {"frequency_cm-1": 243, "symmetry": "B1g", "relative_intensity": null, "raman_active": true, "kinetic_energy": "O 92%", "motion": "bends Ge₄O₁₂ groups"}, {"frequency_cm-1": 245, "symmetry": "Eg", "relative_intensity": null, "raman_active": true, "kinetic_energy": "Ge 44%, O 41%, Zr 15%"}, {"frequency_cm-1": 247, "symmetry": "A2u (∥ c)", "relative_intensity": 17, "raman_active": false, "kinetic_energy": "O 64%, Zr 21%", "motion": "bends Ge₄O₁₂ groups"}, {"frequency_cm-1": 261, "symmetry": "Eu (⊥ c)", "relative_intensity": 18, "raman_active": false, "kinetic_energy": "O 41%, Ge 25%, Mn 17%", "motion": "bends Ge₄O₁₂ groups"}, {"frequency_cm-1": 261, "symmetry": "Eg", "relative_intensity": null, "raman_active": true, "kinetic_energy": "O 54%, Ge 36%", "motion": "bends Ge₄O₁₂ groups"}, {"frequency_cm-1": 274, "symmetry": "A2g", "relative_intensity": null, "raman_active": false, "kinetic_energy": "Zr 44%, Ge 44%"}, {"frequency_cm-1": 279, "symmetry": "B2u", "relative_intensity": null, "raman_active": false, "kinetic_energy": "Ge 60%, O 39%", "motion": "bends Ge₄O₁₂ groups"}, {"frequency_cm-1": 282, "symmetry": "B2g", "relative_intensity": null, "raman_active": true, "kinetic_energy": "O 59%, Ge 41%", "motion": "bends Ge₄O₁₂ groups"}, {"frequency_cm-1": 294, "symmetry": "Eu (⊥ c)", "relative_intensity": 0, "raman_active": false, "kinetic_energy": "O 65%, Ge 25%", "motion": "bends Ge₄O₁₂ groups"}, {"frequency_cm-1": 306, "symmetry": "A1g", "relative_intensity": null, "raman_active": true, "kinetic_energy": "O 91%", "motion": "bends Ge₄O₁₂ groups"}, {"frequency_cm-1": 307, "symmetry": "B1u", "relative_intensity": null, "raman_active": false, "kinetic_energy": "O 94%", "motion": "bends Ge₄O₁₂ groups"}, {"frequency_cm-1": 310, "symmetry": "B2g", "relative_intensity": null, "raman_active": true, "kinetic_energy": "O 66%, Ge 34%", "motion": "bends Ge₄O₁₂ groups"}, {"frequency_cm-1": 312, "symmetry": "B2u", "relative_intensity": null, "raman_active": false, "kinetic_energy": "Mn 50%, O 35%", "motion": "stretches Mn–O"}, {"frequency_cm-1": 312, "symmetry": "Eg", "relative_intensity": null, "raman_active": true, "kinetic_energy": "O 52%, Ge 26%, Zr 21%", "motion": "bends Ge₄O₁₂ groups"}, {"frequency_cm-1": 314, "symmetry": "Eu (⊥ c)", "relative_intensity": 42, "raman_active": false, "kinetic_energy": "O 76%, Zr 17%", "motion": "bends Ge₄O₁₂ groups"}, {"frequency_cm-1": 323, "symmetry": "A2u (∥ c)", "relative_intensity": 5, "raman_active": false, "kinetic_energy": "Ge 49%, O 22%, Mn 17%", "motion": "bends Ge₄O₁₂ groups"}, {"frequency_cm-1": 338, "symmetry": "Eg", "relative_intensity": null, "raman_active": true, "kinetic_energy": "O 92%", "motion": "bends Ge₄O₁₂ groups"}, {"frequency_cm-1": 342, "symmetry": "Eu (⊥ c)", "relative_intensity": 0, "raman_active": false, "kinetic_energy": "O 34%, Ge 29%, Mn 22%", "motion": "bends Ge₄O₁₂ groups"}, {"frequency_cm-1": 366, "symmetry": "A1u", "relative_intensity": null, "raman_active": false, "kinetic_energy": "O 89%", "motion": "bends Ge₄O₁₂ groups"}, {"frequency_cm-1": 388, "symmetry": "B1u", "relative_intensity": null, "raman_active": false, "kinetic_energy": "O 94%", "motion": "bends Ge₄O₁₂ groups"}, {"frequency_cm-1": 391, "symmetry": "B2u", "relative_intensity": null, "raman_active": false, "kinetic_energy": "O 91%", "motion": "bends Ge₄O₁₂ groups"}, {"frequency_cm-1": 401, "symmetry": "B1g", "relative_intensity": null, "raman_active": true, "kinetic_energy": "O 99%", "motion": "bends Ge₄O₁₂ groups"}, {"frequency_cm-1": 410, "symmetry": "A2g", "relative_intensity": null, "raman_active": false, "kinetic_energy": "O 98%", "motion": "bends Ge₄O₁₂ groups"}, {"frequency_cm-1": 410, "symmetry": "Eg", "relative_intensity": null, "raman_active": true, "kinetic_energy": "O 95%", "motion": "bends Ge₄O₁₂ groups"}, {"frequency_cm-1": 428, "symmetry": "A1g", "relative_intensity": null, "raman_active": true, "kinetic_energy": "O 82%, Ge 18%", "motion": "bends Ge₄O₁₂ groups"}, {"frequency_cm-1": 431, "symmetry": "B1u", "relative_intensity": null, "raman_active": false, "kinetic_energy": "O 70%, Ge 27%", "motion": "bends Ge₄O₁₂ groups"}, {"frequency_cm-1": 432, "symmetry": "Eu (⊥ c)", "relative_intensity": 75, "raman_active": false, "kinetic_energy": "O 86%", "motion": "bends Ge₄O₁₂ groups"}, {"frequency_cm-1": 451, "symmetry": "Eu (⊥ c)", "relative_intensity": 2, "raman_active": false, "kinetic_energy": "O 86%", "motion": "bends Ge₄O₁₂ groups"}, {"frequency_cm-1": 453, "symmetry": "A2u (∥ c)", "relative_intensity": 0, "raman_active": false, "kinetic_energy": "O 89%", "motion": "bends Ge₄O₁₂ groups"}, {"frequency_cm-1": 487, "symmetry": "B2g", "relative_intensity": null, "raman_active": true, "kinetic_energy": "O 94%", "motion": "bends Ge₄O₁₂ groups"}, {"frequency_cm-1": 499, "symmetry": "Eg", "relative_intensity": null, "raman_active": true, "kinetic_energy": "O 84%", "motion": "stretches Ge–O"}, {"frequency_cm-1": 501, "symmetry": "A1g", "relative_intensity": null, "raman_active": true, "kinetic_energy": "O 89%", "motion": "stretches Ge–O symmetrically"}, {"frequency_cm-1": 506, "symmetry": "B1u", "relative_intensity": null, "raman_active": false, "kinetic_energy": "O 97%", "motion": "stretches Ge–O symmetrically"}, {"frequency_cm-1": 511, "symmetry": "Eu (⊥ c)", "relative_intensity": 6, "raman_active": false, "kinetic_energy": "O 79%, Ge 21%", "motion": "stretches Ge–O"}, {"frequency_cm-1": 528, "symmetry": "Eg", "relative_intensity": null, "raman_active": true, "kinetic_energy": "O 83%", "motion": "bends Ge₄O₁₂ groups"}, {"frequency_cm-1": 535, "symmetry": "B2g", "relative_intensity": null, "raman_active": true, "kinetic_energy": "O 62%, Ge 38%", "motion": "stretches Ge–O"}, {"frequency_cm-1": 540, "symmetry": "A2u (∥ c)", "relative_intensity": 15, "raman_active": false, "kinetic_energy": "O 67%, Ge 32%", "motion": "stretches Ge–O"}, {"frequency_cm-1": 544, "symmetry": "A1g", "relative_intensity": null, "raman_active": true, "kinetic_energy": "O 98%", "motion": "bends Ge₄O₁₂ groups"}, {"frequency_cm-1": 551, "symmetry": "A1u", "relative_intensity": null, "raman_active": false, "kinetic_energy": "O 90%", "motion": "bends Ge₄O₁₂ groups"}, {"frequency_cm-1": 725, "symmetry": "B1g", "relative_intensity": null, "raman_active": true, "kinetic_energy": "O 89%", "motion": "stretches Ge–O"}, {"frequency_cm-1": 738, "symmetry": "A2g", "relative_intensity": null, "raman_active": false, "kinetic_energy": "O 80%, Ge 20%", "motion": "stretches Ge–O antisymmetrically"}, {"frequency_cm-1": 741, "symmetry": "Eg", "relative_intensity": null, "raman_active": true, "kinetic_energy": "O 88%", "motion": "stretches Ge–O"}, {"frequency_cm-1": 743, "symmetry": "Eu (⊥ c)", "relative_intensity": 100, "raman_active": false, "kinetic_energy": "O 87%", "motion": "stretches Ge–O"}, {"frequency_cm-1": 744, "symmetry": "A2u (∥ c)", "relative_intensity": 74, "raman_active": false, "kinetic_energy": "O 79%, Ge 21%", "motion": "stretches Ge–O antisymmetrically"}, {"frequency_cm-1": 752, "symmetry": "B2u", "relative_intensity": null, "raman_active": false, "kinetic_energy": "O 90%", "motion": "stretches Ge–O antisymmetrically"}, {"frequency_cm-1": 758, "symmetry": "A2g", "relative_intensity": null, "raman_active": false, "kinetic_energy": "O 91%", "motion": "stretches Ge–O antisymmetrically"}, {"frequency_cm-1": 790, "symmetry": "Eu (⊥ c)", "relative_intensity": 1, "raman_active": false, "kinetic_energy": "O 86%", "motion": "stretches Ge–O"}, {"frequency_cm-1": 796, "symmetry": "Eg", "relative_intensity": null, "raman_active": true, "kinetic_energy": "O 85%", "motion": "stretches Ge–O antisymmetrically"}, {"frequency_cm-1": 806, "symmetry": "B1u", "relative_intensity": null, "raman_active": false, "kinetic_energy": "O 90%", "motion": "stretches Ge–O symmetrically"}, {"frequency_cm-1": 813, "symmetry": "B2u", "relative_intensity": null, "raman_active": false, "kinetic_energy": "O 87%", "motion": "stretches Ge–O antisymmetrically"}, {"frequency_cm-1": 817, "symmetry": "A1u", "relative_intensity": null, "raman_active": false, "kinetic_energy": "O 94%", "motion": "stretches Ge–O symmetrically"}, {"frequency_cm-1": 823, "symmetry": "B2g", "relative_intensity": null, "raman_active": true, "kinetic_energy": "O 86%", "motion": "stretches Ge–O antisymmetrically"}, {"frequency_cm-1": 826, "symmetry": "B1g", "relative_intensity": null, "raman_active": true, "kinetic_energy": "O 99%", "motion": "stretches Ge–O"}, {"frequency_cm-1": 828, "symmetry": "Eu (⊥ c)", "relative_intensity": 7, "raman_active": false, "kinetic_energy": "O 95%", "motion": "stretches Ge–O"}, {"frequency_cm-1": 832, "symmetry": "A1g", "relative_intensity": null, "raman_active": true, "kinetic_energy": "O 93%", "motion": "stretches Ge–O symmetrically"}, {"frequency_cm-1": 839, "symmetry": "Eg", "relative_intensity": null, "raman_active": true, "kinetic_energy": "O 93%", "motion": "stretches Ge–O"}, {"frequency_cm-1": 848, "symmetry": "A1u", "relative_intensity": null, "raman_active": false, "kinetic_energy": "O 91%", "motion": "stretches Ge–O"}]}, "ground_state": {"method": "r²SCAN+U", "program": "dft", "energy_above_hull_meV_per_atom": 0, "magnetic_order": "antiferromagnetic"}, "notes_on_the_results": {"notes": ["The Born charges, as means over directions and each element's atoms, are 2.47 for Mn, 5.07 for Zr, 3.60 for Ge and −2.03 for O. A line's dipole needn't follow from the mean Born charges, since their principal values run from 1.82 to 2.94 for Mn and from −3.04 to −1.17 for O."]}, "run_times": {"this_property": ["r²SCAN+U finite-difference Γ-point phonons with their ground state (38 atoms, 32 k-points, spin-polarised): 9.7 min on 16 vCPUs (AMD EPYC).", "r²SCAN+U single point with Berry-phase polarisation, 18 runs (38 atoms, 54 k-points, spin-polarised): 15 s to 2.4 min each on 16 vCPUs, summing to 16 min.", "HSE06 single point (38 atoms, 12 k-points, spin-polarised): 73 s on 16 vCPUs (Intel Xeon).", "HSE06 DFPT permittivity and Born charges with their ground state (38 atoms, 12 k-points, further k-points of its own for the field's response, spin-polarised): 14 min on 32 vCPUs (Intel Xeon).", "Together these used 15 vCPU-hours."]}}